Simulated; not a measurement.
{"formula": "Nb2Co3Ge", "space_group": "P6_3/mmc", "property": "magnetic ground state among collinear orders", "method": {"name": "r²SCAN", "program": "dft", "known_error": "On metals of V to Ni other than oxides and halides in our tests, it told rightly whether a magnet has a net moment or is an antiferromagnet in 82 of 96, made strong magnets' net moments 14% too large on average, and gave moments to 13 of 22 that have no magnetic order. Its competing phases and elements may have used any of our builds. Put on one zero, their energies agreed within 0.13 meV per atom in nine of ten, but about one magnetic run in fifty ended in another state."}, "notes": ["The moments are spins alone, and a site's is that within a sphere whose radius is about 0.4 of its atom's shortest bond.", "Moments that are too large can reverse the polarisation's sign, as they do in iron.", "r²SCAN puts the magnetic metals Cr, Fe and Co too low in energy beside many of their compounds, so one that has been made can seem unstable, most of all where that element is among its competing phases.", "In our tests r²SCAN made most magnetic metals' net moments too large, a few by over half. A weak moment can be several times too large, and even a large one may not be real."], "caution": "Some of these results are doubtful; see the notes after them.", "structure": {"cell": {"a": 4.839, "c": 8.08}, "sites": [["Nb", "4f", "1/3", "2/3", 0.0694], ["Co", "6h", 0.8268, 0.6536, 0.25], ["Ge", "2a", 0, 0, 0]], "relaxed_in": "r²SCAN", "starting_structure": "a calculated one from the Materials Project"}, "values": {"magnetic_order": "ferromagnetic", "kind_of_order_is_decided_in_this_method": true, "net_moment_μB_per_formula_unit": 6.39, "magnetisation_T": 0.91, "site_moments_μB": {"Nb": 0.39, "Co": 1.88, "Ge": -0.04}, "spin_polarisation_at_fermi_level_percent": -17, "list_of_orders": [{"order": "parallel spins", "energy_meV_per_magnetic_atom": 0}, {"order": "spins opposed in none of the Co–Co pairs at 2.32 Å, none at 2.51 Å and half at 4.29 Å", "energy_meV_per_magnetic_atom": 45}, {"order": "spins opposed in none of the Co–Co pairs at 2.32 Å, none at 2.51 Å and all at 4.29 Å", "energy_meV_per_magnetic_atom": 59}, {"order": "spins opposed in none of the Co–Co pairs at 2.32 Å, 2/3 at 2.51 Å and 1/3 at 4.29 Å", "energy_meV_per_magnetic_atom": 105}]}, "ground_state": {"method": "r²SCAN", "program": "dft", "energy_above_hull_meV_per_atom": 53}, "notes_on_the_results": {"notes": ["By their coarse meshes of k-points, the list's energies can be several meV off.", "The polarisation is averaged over about 0.1 eV, and is negative since it favours the minority spin.", "This is the lowest state found from 11 collinear starts. The list's distances and energies, per Co, are from rougher runs with fewer k-points, on the structure relaxed from parallel spins. With the two compared states relaxed and with the full k-points, the best other state lies 44 meV per Co higher. The list leaves out further states, from +110 up."]}}